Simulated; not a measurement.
{"formula": "Ta5Ru6Rh", "space_group": "Immm", "property": "plasma frequency and Fermi velocity", "method": {"name": "r²SCAN", "program": "The DFT code and BoltzTraP2 26.3.1", "known_error": "In our tests on 28 metals, its plasma frequencies missed the measured ones by 13% in the median and were mostly too high, most of all in the magnets Fe and FeSn, at 1.7 and 2.6 times the measured."}, "notes": ["BoltzTraP2 interpolated the bands from 4063 irreducible k-points. The sums over the Fermi surface are at 300 K, without spin–orbit coupling. The plasma frequency is Drude's, unscreened. All electrons are taken to have one mean free path λ, which isn't calculated. Correlations that make electrons heavier are left out."], "structure": {"cell": {"a": 4.253, "b": 6.854, "c": 12.707}, "sites": [["Ta", "2a", 0, 0, 0], ["Ta", "4i", 0, 0, 0.36], ["Ta", "4j", 0.5, 0, 0.1816], ["Ru", "4h", 0, 0.282, 0.5], ["Ru", "8l", 0, 0.2315, 0.1686], ["Rh", "2d", 0.5, 0, 0.5]], "relaxed_in": "r²SCAN", "starting_structure": "a calculated one from the Alexandria database"}, "values": {"plasma_frequency_eV": 3.08, "rms_fermi_velocity_1e5_m_per_s": 3.37, "resistivity_times_mean_free_path_1e-16_ohm_m2": 19.4, "lowest_plasma_frequency_eV": 2.58, "highest_plasma_frequency_eV": 3.79, "resistivity_times_mean_free_path_along_best_axis_1e-16_ohm_m2": 14.0, "resistivity_times_mean_free_path_along_worst_axis_1e-16_ohm_m2": 28.6}, "ground_state": {"method": "r²SCAN", "program": "dft", "energy_above_hull_meV_per_atom": 31, "magnetic_order": "none"}, "notes_on_the_results": {"notes": ["The plasma frequency is 3.79 eV along a, 2.73 along b and 2.58 along c, with a root mean square of 3.08. On their own k-mesh, these sums have 0.49 states per eV and atom at the Fermi level.", "The resistivity times λ is 14.0 × 10⁻¹⁶ Ω m² along a, 20.8 along b and 28.6 along c, with a harmonic mean of 19.4."]}, "run_times": {"this_property": ["r²SCAN single point with band energies, 13 runs (12 atoms, 243 k-points): from 10 s (bands at 77 k-points) to 34 s (bands at 1,016 k-points) on 16 vCPUs (AMD EPYC), summing to 5.7 min.", "BoltzTraP2, band interpolation and Boltzmann transport, 4 runs (12 atoms, 8 bands): from 4 s (77 irreducible k-points) to 11 s (1,319 irreducible k-points) on 4 vCPUs (AMD EPYC), summing to 24 s.", "BoltzTraP2, band interpolation and Boltzmann transport (12 atoms, 8 bands, 4,063 irreducible k-points): 48 s on 32 vCPUs (Intel Xeon).", "Together these used 2.0 vCPU-hours."]}}